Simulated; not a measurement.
{"formula": "Ba8Mn3N8", "space_group": "C2/m", "property": "band gap", "method": {"name": "HSE06, without phonons or spin–orbit coupling", "program": "dft", "known_error": "In our tests HSE06 and r²SCAN disagreed on which magnets are half-metals, as on Co₂MnSi and Co₂FeSi, and we have no test of one spin's gap against measurement."}, "notes": ["HSE06 exaggerates a metal's splitting of the spins, and can make a half-metal of one that really has no such gap, or no moments.", "The calculation keeps the crystal's symmetry, so it could miss a gap that needs orbitals or charges to order, or atoms to pair.", "The remaining notes are on the crystal's structure and ground state.", "r²SCAN can give a metal moments that are too large, or that the real one lacks, and can choose the wrong order."], "caution": "The crystal's structure or ground state is in some doubt; see the notes after the results.", "structure": {"cell": {"a": 20.058, "b": 5.597, "c": 7.983, "beta": 106.91}, "sites": [["Ba", "4i", 0.0982, 0, 0.4576], ["Ba", "4i", 0.1679, 0, 0.9636], ["Ba", "4i", 0.2993, 0, 0.6944], ["Ba", "4i", 0.4697, 0, 0.2413], ["Mn", "2a", 0, 0, 0], ["Mn", "4i", 0.3125, 0, 0.2974], ["N", "4i", 0.023, 0, 0.7897], ["N", "4i", 0.2319, 0, 0.333], ["N", "4i", 0.32, 0, 0.0918], ["N", "4i", 0.387, 0, 0.4759]], "relaxed_in": "r²SCAN", "starting_structure": "a calculated one from the Materials Project"}, "values": {"band_gap_eV": 0.0, "gap_of_one_spin_eV": 0.6}, "ground_state": {"method": "r²SCAN", "program": "dft", "energy_above_hull_meV_per_atom": 49, "band_gap_eV": 0.0, "magnetic_order": "ferrimagnetic"}, "notes_on_the_results": {"notes": ["It is a half-metal in HSE06: the majority spin has a gap of 0.60 eV, with the Fermi level about 0.3 eV above the gap's lower edge.", "In r²SCAN it isn't a half-metal.", "The remaining notes are on the crystal's structure and ground state.", "Without a U, r²SCAN may turn an insulating nitride with moments into a metal: in our tests HSE06 opened a gap of over 0.3 eV in 12 of 40 such metals."]}, "run_times": {"this_property": ["HSE06 single point with band energies (19 atoms, 36 k-points, bands at 10 k-points, spin-polarised): 4.2 min on 16 vCPUs (Intel Xeon).", "HSE06 single point with band energies (19 atoms, 36 k-points, bands at 10 k-points, spin-polarised): 2.5 min on 32 vCPUs (Intel Xeon).", "PBEsol+U single point, 3 runs (19 atoms, 9 k-points, spin-polarised): 17 to 24 s each on 4 vCPUs (Intel Xeon), summing to 59 s.", "PBEsol+U search for the lowest filling of the orbitals (19 atoms, 9 k-points, spin-polarised, light settings): 29 s on 4 vCPUs (Intel Xeon).", "Together these used 2.5 vCPU-hours."]}}